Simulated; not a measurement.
{"formula": "Fe2PdO5", "space_group": "C2/c", "property": "electric field gradients and quadrupole couplings", "method": {"name": "r²SCAN+U (U = 2.5 eV on Fe)", "program": "dft", "known_error": "In our tests on 74 crystals, none a known magnet or with a U, 83 quadrupole couplings lay typically 10% from the measured ones, but small ones can be far off, and in four salts with nearly degenerate d orbitals Fe's Mössbauer splittings were mostly 1.6 to 3 times too large."}, "notes": ["The gradients are for atoms at rest. Vzz is the tensor's principal value of largest size. A coupling is the size of eQVzz/h, for the isotope's tabulated quadrupole moment Q (Stone, IAEA, INDC(NDS)-0833, 2021). A site's number counts its element's sites in the structure's order.", "The gradients are those of the magnetic state, whose order, uneven filling of the orbitals or slight distortion can give a site a gradient or an asymmetry that the structure's symmetry forbids. Where it makes a site's atoms differ, the largest is given. An NQR line leaves out the hyperfine field of that order, which would split it.", "The remaining notes are on the crystal's structure and ground state.", "In our tests on oxides, the gap in r²SCAN with a U missed measured ones by 0.5 eV on average, and was about as often too wide as too narrow.", "r²SCAN+U can choose the wrong magnetic order, or give one to a crystal that really has none."], "caution": "Some of these results are doubtful; see the notes after them.", "values": {"sites": {"Fe": {"Vzz_1e21_V_per_m2": -2.36, "asymmetry": 0.36}, "Pd": {"Vzz_1e21_V_per_m2": null}, "O1": {"Vzz_1e21_V_per_m2": -12.2, "asymmetry": 0.59, "Vzz_axis": "at 89° to its shortest bond (to Pd)", "isotope": "17O", "quadrupole_coupling_size_MHz": 7.56, "highest_NQR_line_MHz": 2.14}, "O2": {"Vzz_1e21_V_per_m2": 10.0, "asymmetry": 0.67, "Vzz_axis": "towards a neighbouring Pd", "isotope": "17O", "quadrupole_coupling_size_MHz": 6.21, "highest_NQR_line_MHz": 1.73}, "O3": {"Vzz_1e21_V_per_m2": 9.8, "asymmetry": 0.93, "Vzz_axis": "towards a neighbouring Pd", "isotope": "17O", "quadrupole_coupling_size_MHz": 6.07, "highest_NQR_line_MHz": 1.62}}}, "structure": {"cell": {"a": 10.196, "b": 5.107, "c": 6.991, "beta": 111.29}, "sites": [["Fe", "8f", 0.1363, 0.4888, 0.2291], ["Pd", "4a", 0, 0, 0], ["O", "4e", 0, 0.8035, 0.25], ["O", "8f", 0.0824, 0.3408, 0.4529], ["O", "8f", 0.1876, 0.1559, 0.151]], "relaxed_in": "r²SCAN+U (U = 2.5 eV on Fe)", "starting_structure": "a calculated one from the Open Quantum Materials Database"}, "ground_state": {"method": "r²SCAN+U", "program": "dft", "energy_above_hull_meV_per_atom": 4, "magnetic_order": "antiferromagnetic"}, "notes_on_the_results": {"notes": ["In 10²¹ V/m², Vzz comes out as −3.64 (asymmetry 0.04) at Pd. That isn't given as a value, since it's what is left of large parts that cancel, on which our codes have disagreed.", "By Löwdin's projections, O1's p orbital along the axis of Vzz holds 1.86 electrons, and the two across it 1.56 each on average; O2's p orbital along the axis of Vzz holds 1.53 electrons, and the two across it 1.78 each on average; O3's p orbital along the axis of Vzz holds 1.53 electrons, and the two across it 1.77 each on average. These counts move charge from anions to cations, so they compare only between sites with like neighbours, and to about 0.03 electron. In our tests such counts followed large changes of a gradient, but not always those of about 10%.", "Where the asymmetry is near 1, Vzz's sign and axis say little."]}, "run_times": {"this_property": ["r²SCAN+U single point with electric field gradients (32 atoms, 120 k-points, spin-polarised): 83 s on 16 vCPUs (AMD EPYC).", "r²SCAN+U single point (32 atoms, 120 k-points, spin-polarised): 77 s on 16 vCPUs (AMD EPYC).", "Together these used 43 vCPU-minutes."]}}